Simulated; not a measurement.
{"molecule": "i-C4H10", "what": "How isobutane ionises, takes up an electron and breaks into ions, in the gas", "formula": "C4H10", "smiles": "CC(C)C", "about": "Each species is calculated as one molecule in vacuum, in its lowest form found. Molecules are chosen to fill series, and some have never been made.", "series": ["The ions of alkanes, in the gas", "Ions by the loss of CH3 from alkanes, in the gas", "Ions by the loss of H from alkanes, in the gas"], "method": {"program": "PySCF 2.15.1, with density fitting. Our own code converges most of its orbitals, by direct minimisation, moves the atoms, and does some of its sums in a faster order.", "structures": "Relaxed in ωB97X-D3(BJ) and def2-TZVP (def2-SVP on C and H past 12 atoms), with core potentials beyond Kr, and with diffuse s and p functions for an anion. Differences of its forces gave the harmonic vibrations. Hirshfeld's charges and spins rest on spherical, spin-restricted Hartree–Fock atoms in their ground configurations, with fractional fillings.", "search": "A neutral's shapes, conformers and spins were searched with the learned potential OrbMol-v2, and then with DFT. Each ion was relaxed in its likely spins, first in def2-SVP, from the neutral's structure, from forms that the potential proposed and, with up to 8 atoms, from stretched and bent ones. It's the lowest form that any start reached, even if its bonds changed. Other isomers weren't searched for, and may lie lower.", "energies": "Differences of single points on those structures, with all electrons and scalar relativity (X2C), in x2c-TZVPPall with diffuse s, p and d functions (on H, x2c-TZVPall with a diffuse s). Each electronic state is the lowest found in ωB97X-D3(BJ), and the other methods start from it. Open shells are unrestricted, and so is a singlet where that was found to lower it. The main method is ωB97M-V, whose VV10 term is added after convergence, and B2GP-PLYP is a double hybrid. Each species has the spin that is lowest in ωB97M-V, unless all three other functionals put another lower. PBE0, and r²SCAN more so, tend to spread a hole or an extra electron too widely, which makes such ions too stable. An anion counts only if it holds its electron, in ωB97M-V and at its own structure, since the energy of one that doesn't depends on the basis.", "CCSD(T)": "On BHandHLYP's determinant of the same state, in x2c-QZVPPall with diffuse s to f functions (on H, x2c-TZVPPall with diffuse s and p). The empty orbitals are cut to the natural ones with fillings over about 10⁻⁴, and MP2 adds the rest. The valence is correlated, with the outer core of groups 1 to 12 and the filled d shell of groups 13 and 14. It isn't extrapolated to a complete basis.", "shared_terms": "Every method's value includes the same spin–orbit shift, from two-component X2C with Boettger's screening, in a split-valence basis, with 30% exact and 70% non-collinear Slater exchange, whose spin part is scaled where a transition metal's spin would otherwise change. In tests that scaling itself lowered a state by up to 0.14 eV (2% of an ionisation energy), and which states had it isn't recorded. The shift can also miss much of a degenerate level's lowering, which matters most in small radicals of heavy metals. Adiabatic values and thresholds are for 0 K, with the same unscaled zero-point energies. Vertical ones have none. An affinity is positive where the anion lies below the neutral.", "neutrals_whose_search_was_refined_in_PBE0-D3(BJ)_in_dft": ["i-C4H10", "iPr", "CH3", "tBu", "iBu"]}, "checks_against_measurements": ["On 58 measured vertical ionisation energies of main-group molecules (all closed-shell, and mostly halides, hydrides and organics), ωB97M-V is off by a mean of 0.14 eV (1.3%), which passes the limit of 3% that was set beforehand, as do its trends. Its mean signed error is -0.7%, and its largest is 0.64 eV. Its differences between related molecules are 8% off, and 123 of the 123 that are clearly not zero have the right sign. The other methods' mean errors are PBE0-D3(BJ) 2.6% on 58, r²SCAN-D4 3.9% on 58, B2GP-PLYP-D3(BJ) 1.5% on 58, CCSD(T) 0.8% on 57.", "On 34 measured adiabatic ionisation energies of main-group molecules (mostly small hydrides, halides and alkyls, and none of Ga, In, Sn or Zn), ωB97M-V is off by a mean of 0.16 eV (1.6%), which passes the limit of 3% that was set beforehand, as do its trends. Its mean signed error is -1.5%, and its largest is 0.49 eV. Its differences between related molecules are 6% off, and 62 of the 63 that are clearly not zero have the right sign. The other methods' mean errors are PBE0-D3(BJ) 2.0% on 52, r²SCAN-D4 2.6% on 52, B2GP-PLYP-D3(BJ) 1.4% on 52, CCSD(T) 0.7% on 52. Cases that ωB97M-V was probably fitted to don't count for it.", "On 16 measured thresholds of dissociative ionisation (of halomethanes, three hydrides and three carbonyls), ωB97M-V is off by a mean of 0.25 eV (2.1%), which passes the limit of 3% that was set beforehand, as do its trends. Its mean signed error is -2.1%, and its largest is 0.86 eV. Its differences between related molecules are 8% off, and 20 of the 21 that are clearly not zero have the right sign. The other methods' mean errors are PBE0-D3(BJ) 0.8% on 16, r²SCAN-D4 2.1% on 16, B2GP-PLYP-D3(BJ) 4.0% on 16, CCSD(T) 1.0% on 14.", "Vertical affinities and the other thresholds have no check of their own."], "check_of_the_search": "120 of these molecules, of up to 25 atoms, were drawn at random and calculated again from other starts, with twice the search. Of 63 main-group ones, 59 kept their ionisation energies and adiabatic affinity within 0.05 eV (about 0.5% of an ionisation energy), and in 1 a value changed by over 0.2 eV or only one search found the ion. Of 57 with a transition metal, 54 kept their ionisation energies and adiabatic affinity within 0.05 eV (about 0.5% of an ionisation energy), and in none a value changed by over 0.2 eV or only one search found the ion.", "check_in_a_second_code": "Psi4 1.11 repeated ωB97M-V's single points for 56 small molecules drawn at random, from its own first guess and with no search for the electronic state. Of 99 adiabatic ionisation energies and affinities, 88 agree within 0.02 eV (about 0.2% of an ionisation energy, or 1% of an affinity), and 9 differ by over 0.1 eV. In 8 of those Psi4's total energies are the higher, as they would be if it stopped in a higher state. The median difference is 0.3 meV. ", "ionisation": {"vertical_ionisation_energy": {"eV": {"ωB97M-V": 11.36, "PBE0-D3(BJ)": 11.14, "r²SCAN-D4": 10.92, "B2GP-PLYP-D3(BJ)": 11.48, "CCSD(T)": 11.71}, "agreement": "They agree on its sign, and span 0.79 eV (7% of ωB97M-V's).", "of_which_eV": {"spin–orbit": 0.0}}, "adiabatic_ionisation_energy": {"eV": {"ωB97M-V": 10.23, "PBE0-D3(BJ)": 10.11, "r²SCAN-D4": 9.93, "B2GP-PLYP-D3(BJ)": 10.25, "CCSD(T)": 10.41}, "agreement": "They agree on its sign, and span 0.48 eV (5% of ωB97M-V's).", "of_which_eV": {"zero-point": -0.16, "spin–orbit": 0.0}}, "the_ion's_relaxation_from_the_neutral's_structure_in_ωB97M-V_eV": -0.97, "the_orbital_that_is_emptied_in_ωB97M-V": {"percent_on": {"C 2p": 62, "H 1s": 35}, "rms_radius_Å": 1.7, "without_that_electron_it_is_a": "doublet"}}, "attachment": {"notes": ["At the neutral's structure, i-C4H10⁻ isn't bound in these calculations, so no vertical affinity is given.", "No form of i-C4H10⁻ was found that holds its electron and lies less than 1 eV above i-C4H10, in ωB97X-D3(BJ) and without zero-point energy."]}, "breaking": {"a_threshold_is": "The least energy that an electron has to bring, for two parts at rest in their lowest forms. An ion can appear later than that, since no barrier or rate of breaking is calculated, and attachment happens only at the molecule's resonances, which aren't calculated either. A negative threshold means that the step gives out energy. To break a bond into neutrals or an ion pair, an electron usually has to excite the molecule first, which can take several eV more than the energy given. Only the breaks that are listed were calculated, and another, such as one within a ligand or the loss of H2 or HX, may need less.", "breaks": [{"parts": [{"species": "iPr", "name": "isopropyl radical", "spins": {"iPr": "doublet", "iPr⁺": "singlet", "iPr⁻": "singlet"}, "in_ωB97M-V_eV": {"adiabatic ionisation energy": 7.24, "adiabatic electron affinity": -0.29}}, {"species": "CH3", "name": "methyl radical", "spins": {"CH3": "doublet", "CH3⁺": "singlet", "CH3⁻": "singlet"}, "in_ωB97M-V_eV": {"adiabatic ionisation energy": 9.74, "adiabatic electron affinity": 0.05}}], "thresholds": [{"bond dissociation energy at 0 K": "i-C4H10 → iPr + CH3", "eV": {"ωB97M-V": 3.69, "PBE0-D3(BJ)": 3.55, "r²SCAN-D4": 3.28, "B2GP-PLYP-D3(BJ)": 3.58, "CCSD(T)": 3.71}, "agreement": "They agree on its sign, and span 0.43 eV (12% of ωB97M-V's).", "of_which_eV": {"zero-point": -0.38, "spin–orbit": 0.0}}, {"dissociative ionisation": "e⁻ + i-C4H10 → iPr⁺ + CH3 + 2 e⁻", "eV": {"ωB97M-V": 10.93, "PBE0-D3(BJ)": 10.92, "r²SCAN-D4": 10.7, "B2GP-PLYP-D3(BJ)": 10.91, "CCSD(T)": 11.12}, "agreement": "They agree on its sign, and span 0.42 eV (4% of ωB97M-V's).", "of_which_eV": {"zero-point": -0.37, "spin–orbit": 0.0}, "dissociation_energy_of_i-C4H10⁺_into_these_in_ωB97M-V_eV": 0.7}, {"dissociative ionisation": "e⁻ + i-C4H10 → iPr + CH3⁺ + 2 e⁻", "eV": {"ωB97M-V": 13.42, "PBE0-D3(BJ)": 13.54, "r²SCAN-D4": 13.43, "B2GP-PLYP-D3(BJ)": 13.35, "CCSD(T)": 13.51}, "agreement": "They agree on its sign, and span 0.19 eV (1% of ωB97M-V's).", "of_which_eV": {"zero-point": -0.34, "spin–orbit": 0.0}, "dissociation_energy_of_i-C4H10⁺_into_these_in_ωB97M-V_eV": 3.19}, {"dissociative attachment": "e⁻ + i-C4H10 → iPr⁻ + CH3", "eV": {"ωB97M-V": 3.98, "PBE0-D3(BJ)": 3.95, "r²SCAN-D4": 3.7, "B2GP-PLYP-D3(BJ)": 3.93, "CCSD(T)": 3.93}, "agreement": "They agree on its sign, and span 0.28 eV (7% of ωB97M-V's).", "of_which_eV": {"zero-point": -0.43, "spin–orbit": 0.0}}, {"dissociative attachment": "e⁻ + i-C4H10 → iPr + CH3⁻", "eV": {"ωB97M-V": 3.63, "PBE0-D3(BJ)": 3.62, "r²SCAN-D4": 3.41, "B2GP-PLYP-D3(BJ)": 3.63, "CCSD(T)": 3.65}, "agreement": "They agree on its sign, and span 0.24 eV (7% of ωB97M-V's).", "of_which_eV": {"zero-point": -0.41, "spin–orbit": 0.0}}, {"ion pair": "e⁻ + i-C4H10 → iPr⁺ + CH3⁻ + e⁻", "eV": {"ωB97M-V": 10.88, "PBE0-D3(BJ)": 10.99, "r²SCAN-D4": 10.83, "B2GP-PLYP-D3(BJ)": 10.96, "CCSD(T)": 11.07}, "agreement": "They agree on its sign, and span 0.24 eV (2% of ωB97M-V's).", "of_which_eV": {"zero-point": -0.4, "spin–orbit": 0.0}}]}, {"parts": [{"species": "tBu", "name": "tert-butyl radical", "spins": {"tBu": "doublet", "tBu⁺": "singlet", "tBu⁻": "singlet"}, "in_ωB97M-V_eV": {"adiabatic ionisation energy": 6.61, "adiabatic electron affinity": -0.14}}, {"species": "H", "name": "hydrogen atom", "spins": {"H": "doublet", "H⁺": "singlet", "H⁻": "singlet"}, "in_ωB97M-V_eV": {"adiabatic ionisation energy": 13.45, "adiabatic electron affinity": 0.76}}], "thresholds": [{"bond dissociation energy at 0 K": "i-C4H10 → tBu + H", "eV": {"ωB97M-V": 4.04, "PBE0-D3(BJ)": 3.85, "r²SCAN-D4": 3.78, "B2GP-PLYP-D3(BJ)": 3.97, "CCSD(T)": 4.1}, "agreement": "They agree on its sign, and span 0.32 eV (8% of ωB97M-V's).", "of_which_eV": {"zero-point": -0.41, "spin–orbit": 0.0}}, {"dissociative ionisation": "e⁻ + i-C4H10 → tBu⁺ + H + 2 e⁻", "eV": {"ωB97M-V": 10.66, "PBE0-D3(BJ)": 10.59, "r²SCAN-D4": 10.56, "B2GP-PLYP-D3(BJ)": 10.68, "CCSD(T)": 10.9}, "agreement": "They agree on its sign, and span 0.34 eV (3% of ωB97M-V's).", "of_which_eV": {"zero-point": -0.41, "spin–orbit": 0.0}, "dissociation_energy_of_i-C4H10⁺_into_these_in_ωB97M-V_eV": 0.43}, {"dissociative ionisation": "e⁻ + i-C4H10 → tBu + H⁺ + 2 e⁻", "eV": {"ωB97M-V": 17.5, "PBE0-D3(BJ)": 17.49, "r²SCAN-D4": 17.38, "B2GP-PLYP-D3(BJ)": 17.55, "CCSD(T)": 17.7}, "agreement": "They agree on its sign, and span 0.32 eV (2% of ωB97M-V's).", "of_which_eV": {"zero-point": -0.41, "spin–orbit": 0.0}, "dissociation_energy_of_i-C4H10⁺_into_these_in_ωB97M-V_eV": 7.27}, {"dissociative attachment": "e⁻ + i-C4H10 → tBu⁻ + H", "eV": {"ωB97M-V": 4.18, "PBE0-D3(BJ)": 4.09, "r²SCAN-D4": 4.01, "B2GP-PLYP-D3(BJ)": 4.12, "CCSD(T)": 4.11}, "agreement": "They agree on its sign, and span 0.17 eV (4% of ωB97M-V's).", "of_which_eV": {"zero-point": -0.48, "spin–orbit": 0.0}}, {"dissociative attachment": "e⁻ + i-C4H10 → tBu + H⁻", "eV": {"ωB97M-V": 3.28, "PBE0-D3(BJ)": 3.27, "r²SCAN-D4": 3.1, "B2GP-PLYP-D3(BJ)": 3.47, "CCSD(T)": 3.38}, "agreement": "They agree on its sign, and span 0.37 eV (11% of ωB97M-V's).", "of_which_eV": {"zero-point": -0.41, "spin–orbit": 0.0}}, {"ion pair": "e⁻ + i-C4H10 → tBu⁺ + H⁻ + e⁻", "eV": {"ωB97M-V": 9.9, "PBE0-D3(BJ)": 10.01, "r²SCAN-D4": 9.88, "B2GP-PLYP-D3(BJ)": 10.18, "CCSD(T)": 10.18}, "agreement": "They agree on its sign, and span 0.30 eV (3% of ωB97M-V's).", "of_which_eV": {"zero-point": -0.41, "spin–orbit": 0.0}}]}, {"parts": [{"species": "iBu", "name": "isobutyl radical", "spins": {"iBu": "doublet", "iBu⁺": "singlet", "iBu⁻": "singlet"}, "in_ωB97M-V_eV": {"adiabatic ionisation energy, to iBu⁺ (rearranged)": 6.35, "adiabatic electron affinity": 0.07}, "notes": ["iBu⁺ has 1 stretched or broken C–H bond (2.02 Å) and 1 new C–H contact at a bonding distance (1.12 Å)."]}, {"species": "H", "name": "hydrogen atom", "spins": {"H": "doublet", "H⁺": "singlet", "H⁻": "singlet"}, "in_ωB97M-V_eV": {"adiabatic ionisation energy": 13.45, "adiabatic electron affinity": 0.76}}], "thresholds": [{"bond dissociation energy at 0 K": "i-C4H10 → iBu + H", "eV": {"ωB97M-V": 4.31, "PBE0-D3(BJ)": 4.16, "r²SCAN-D4": 4.09, "B2GP-PLYP-D3(BJ)": 4.22, "CCSD(T)": 4.32}, "agreement": "They agree on its sign, and span 0.23 eV (5% of ωB97M-V's).", "of_which_eV": {"zero-point": -0.41, "spin–orbit": 0.0}}, {"dissociative ionisation": "e⁻ + i-C4H10 → iBu⁺ (rearranged) + H + 2 e⁻", "eV": {"ωB97M-V": 10.66, "PBE0-D3(BJ)": 10.59, "r²SCAN-D4": 10.56, "B2GP-PLYP-D3(BJ)": 10.68, "CCSD(T)": 10.9}, "agreement": "They agree on its sign, and span 0.34 eV (3% of ωB97M-V's).", "of_which_eV": {"zero-point": -0.41, "spin–orbit": 0.0}, "dissociation_energy_of_i-C4H10⁺_into_these_in_ωB97M-V_eV": 0.43}, {"dissociative ionisation": "e⁻ + i-C4H10 → iBu + H⁺ + 2 e⁻", "eV": {"ωB97M-V": 17.76, "PBE0-D3(BJ)": 17.79, "r²SCAN-D4": 17.69, "B2GP-PLYP-D3(BJ)": 17.8, "CCSD(T)": 17.92}, "agreement": "They agree on its sign, and span 0.23 eV (1% of ωB97M-V's).", "of_which_eV": {"zero-point": -0.41, "spin–orbit": 0.0}, "dissociation_energy_of_i-C4H10⁺_into_these_in_ωB97M-V_eV": 7.53}, {"dissociative attachment": "e⁻ + i-C4H10 → iBu⁻ + H", "eV": {"ωB97M-V": 4.24, "PBE0-D3(BJ)": 4.23, "r²SCAN-D4": 4.17, "B2GP-PLYP-D3(BJ)": 4.24, "CCSD(T)": 4.21}, "agreement": "They agree on its sign, and span 0.07 eV (2% of ωB97M-V's).", "of_which_eV": {"zero-point": -0.46, "spin–orbit": 0.0}}, {"dissociative attachment": "e⁻ + i-C4H10 → iBu + H⁻", "eV": {"ωB97M-V": 3.55, "PBE0-D3(BJ)": 3.57, "r²SCAN-D4": 3.41, "B2GP-PLYP-D3(BJ)": 3.72, "CCSD(T)": 3.6}, "agreement": "They agree on its sign, and span 0.31 eV (9% of ωB97M-V's).", "of_which_eV": {"zero-point": -0.41, "spin–orbit": 0.0}}, {"ion pair": "e⁻ + i-C4H10 → iBu⁺ (rearranged) + H⁻ + e⁻", "eV": {"ωB97M-V": 9.9, "PBE0-D3(BJ)": 10.01, "r²SCAN-D4": 9.88, "B2GP-PLYP-D3(BJ)": 10.18, "CCSD(T)": 10.18}, "agreement": "They agree on its sign, and span 0.30 eV (3% of ωB97M-V's).", "of_which_eV": {"zero-point": -0.41, "spin–orbit": 0.0}}]}], "notes": ["In ωB97M-V the lowest dissociative ionisation here is e⁻ + i-C4H10 → iBu⁺ (rearranged) + H + 2 e⁻, at 10.66 eV. It's the lowest in the other methods too.", "Of the thresholds given, the lowest whose ion keeps its own bonds is e⁻ + i-C4H10 → tBu⁺ + H + 2 e⁻, at 10.66 eV.", "In ωB97M-V the lowest dissociative attachment here is e⁻ + i-C4H10 → tBu + H⁻, at 3.28 eV. It's the lowest in the other methods too."]}, "structures": [{"species": "i-C4H10", "spin": "singlet", "in_ωB97X-D3(BJ)": {"parts": [{"part": "CH3", "count": 1, "distances_Å": {"C–H": [1.102, 1.102, 1.104]}, "Hirshfeld_charge_e": 0.0}, {"part": "CH", "count": 1, "distances_Å": {"C–C": 1.531, "C–H": 1.106}, "Hirshfeld_charge_e": 0.0}, {"part": "CH3", "count": 2, "distances_Å": {"C–C": 1.531, "C–H": [1.102, 1.102, 1.104]}, "Hirshfeld_charge_e": 0.0}], "zero_point_energy_eV": 3.603, "atoms_Å": "C 0.000 0.000 0.000; C 0.664 -1.214 0.655; C -0.184 -2.475 0.463; C 2.084 -1.420 0.120; H 0.590 0.917 0.162; H -1.011 0.172 0.404; H -0.095 -0.149 -1.090; H 0.736 -1.017 1.741; H -0.286 -2.716 -0.610; H 0.273 -3.346 0.959; H -1.198 -2.344 0.874; H 2.709 -0.526 0.285; H 2.066 -1.621 -0.965; H 2.579 -2.273 0.611"}}, {"species": "i-C4H10⁺", "spin": "doublet", "⟨S²⟩_in_ωB97M-V": 0.75, "starts_relaxed": {"by the learned potential": 32, "by DFT": 2}, "in_ωB97X-D3(BJ)": {"parts": [{"part": "CH3", "count": 1, "distances_Å": {"C–H": [1.095, 1.096, 1.096]}, "Hirshfeld_charge_e": 0.39, "Hirshfeld_spin": 0.48}, {"part": "CH", "count": 1, "distances_Å": {"C–C": 1.902, "C–H": 1.105}, "Hirshfeld_charge_e": 0.2, "Hirshfeld_spin": 0.29}, {"part": "CH3", "count": 2, "distances_Å": {"C–C": 1.484, "C–H": [1.099, 1.1, 1.113]}, "Hirshfeld_charge_e": 0.2, "Hirshfeld_spin": 0.12}], "zero_point_energy_eV": 3.44, "atoms_Å": "C 0.000 0.000 0.000; C 0.956 -1.638 -0.145; C -0.007 -2.571 -0.781; C 2.209 -1.271 -0.851; H -0.157 0.212 -1.064; H -0.879 -0.312 0.575; H 0.727 0.630 0.525; H 1.034 -1.712 0.955; H 0.479 -3.571 -0.712; H -0.168 -2.369 -1.850; H -0.961 -2.657 -0.242; H 2.773 -0.466 -0.360; H 2.847 -2.181 -0.786; H 2.061 -1.062 -1.921"}}], "run_times": ["ωB97X-D3(BJ) relaxations of a neutral species, with its vibrations, and its single points in four functionals and with spin–orbit coupling, and its ions at that structure, its Hartree–Fock orbitals and its dipole in small fields, in PySCF, 6 runs (1 to 14 atoms): 6 to 315 s each on 4 vCPUs (AMD EPYC).", "CCSD(T) in a quadruple-zeta basis, in PySCF, 8 runs (13 to 14 atoms): 42 to 532 s each on 8 vCPUs (AMD EPYC, Intel Xeon).", "search over the ions' shapes, conformers and spins, with the learned potential OrbMol-v2, 5 runs (4 to 14 atoms): 24 to 224 s each on 4 vCPUs (AMD EPYC).", "ωB97X-D3(BJ) relaxations of a cation, with its vibrations, and its single points in four functionals and with spin–orbit coupling, in PySCF, 6 runs (1 to 14 atoms): 4 to 260 s each on 4 vCPUs (AMD EPYC).", "ωB97X-D3(BJ) relaxations of an anion, in PySCF (14 atoms): 30 s on 4 vCPUs (AMD EPYC).", "CCSD(T) in a quadruple-zeta basis, in PySCF, 9 runs (1 to 10 atoms): 4 to 134 s each on 4 vCPUs (AMD EPYC).", "ωB97X-D3(BJ) relaxations of an anion, with its vibrations, and its single points in four functionals and with spin–orbit coupling, in PySCF, 5 runs (1 to 13 atoms): 4 to 297 s each on 4 vCPUs (AMD EPYC)."]}